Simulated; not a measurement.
{"material": "Ca on O-terminated diamond(001)", "family": "contacts to diamond", "design": {"semiconductor": "diamond", "face": "(001)", "contact": "Ca", "termination": "O"}, "name": "Ca on O-terminated diamond(001)", "semiconductor": "diamond", "semiconductor_face": "(001)", "contact": "Ca", "contact_structure": "fcc", "contact_space_group": "Fm-3m", "spin": "none, so any magnetic order is left out", "terminating_element": "O", "segregated_element": null, "method": "Periodic cells of alternating semiconductor and contact, each with two interfaces and its own orientation of the contact, which takes the strain. The learned potential PET-MAD chose each cell's endings and arrangement. Our DFT code then relaxed all but the semiconductor's middle in r²SCAN (PAW, 480 eV). A barrier joins r²SCAN's Fermi level to the bulk's HSE06 band edges through the electrostatic potential in that middle, with spin–orbit coupling in the valence edge. It and the interface energy are means of the cell's two interfaces. The interface energy is against the bulk semiconductor and the strained contact, whose strain energy is the learned potential's, at the chemical potentials given, which are in the middle of any range that is left free, and against the pure element for any added atoms. That with no reservoir has each cell at the potentials that favour it least, of those that the two crystals allow. A relaxation has settled once its forces are under 0.12 eV/Å and the next step promises under 0.03 eV, or once they are under 0.35 eV/Å and two steps have gained under 0.03 eV.", "check_against_measurements": {"summary": "This method failed its comparison with measurements on such contacts. Against published hole barriers of 38 contacts on bare or terminated diamond, it was 0.62 eV off (root mean square), and 0.31 eV too high on average. The difference between two contacts or terminations was 0.66 eV off, which ties with the 0.67 eV of predicting none. Compounds and interface energies are unchecked. That comparison came before terminated faces were made to keep their order, and a rerun of most of those cases was no better. The calculated gap is 5.30 eV, against a measured 5.47 (as quoted by Baumann and Nemanich, Journal of Applied Physics 83, 2072, 1998). So these values are this method's, and aren't known to be a real contact's.", "properties": {}}, "notes": ["with one cell, the barrier is that of the arrangement found, and another search could give a different one", "the interface energy includes the added atoms' binding, against their own gas or crystal, so it can be negative", "every interface is clean and at 0 K; the search lets the outer 3 to 4 Å of each crystal mix, which for a reactive metal can take up most or all of the contact, as that may be only 11 Å thick", "the search is short and can miss the lowest arrangement, and the barriers have no image lowering or band bending", "the k-mesh is shifted to leave out the zone's centre, so states at a band's very edge aren't sampled; a negative barrier means that the Fermi level lies in the band, and its size is rough", "VASP supplied the band edges' small steps from the k-mesh to the true extrema, and the spin–orbit shift", "each face has one terminating atom for each of its outer atoms, and the search favoured arrangements that keep that layer on it under the contact"], "electron_barrier_eV": 4.34, "hole_barrier_eV": 0.96, "hse06_band_gap_eV": 5.3, "interface_energy_J_per_m2": -4.39, "interface_energy_with_no_reservoir_J_per_m2": -4.39, "values_are": "means over the cells", "cells_without_a_result": 0, "barrier_standard_error_eV": 0.52, "barrier_standard_error_is": "from the 0.52 eV by which such a contact's cells usually scatter", "chemical_potentials_against_the_elements_eV": {"C": 0.0, "Ca": 0.0}, "cells": [{"contact_face": "(100)", "contact_strains_percent": [1.1, 1.1], "area_angstrom2": 31.7, "formula": "C110Ca12O10", "electron_barrier_eV": 4.34, "hole_barrier_eV": 0.96, "interface_energy_J_per_m2": -4.39, "k_mesh": [6, 6, 1], "largest_force_eV_per_angstrom": 0.203, "relaxation_settled": true, "thickest_mixed_layer_angstrom": 0.0, "contact_atoms": 12, "contact_atoms_over_3.6_angstrom_from_the_semiconductors": 8, "structure_from_the_learned_potential": {"lattice_angstrom": [[2.518, 5.035, 0.0], [-5.035, 2.518, 0.0], [0.033, -2.503, 37.879]], "species": ["Ca", "Ca", "Ca", "Ca", "O", "O", "O", "O", "O", "C", "C", "C", "C", "C", "C", "C", "C", "C", "C", "C", "C", "C", "C", "C", "C", "C", "C", "C", "C", "C", "C", "C", "C", "C", "C", "C", "C", "C", "C", "C", "C", "C", "C", "C", "C", "C", "C", "C", "C", "C", "C", "C", "C", "C", "C", "C", "C", "C", "C", "C", "C", "C", "C", "C", "C", "C", "C", "C", "C", "C", "C", "C", "C", "C", "C", "C", "C", "C", "C", "C", "C", "C", "C", "C", "C", "C", "C", "C", "C", "C", "C", "C", "C", "C", "C", "C", "C", "C", "C", "C", "C", "C", "C", "C", "C", "C", "C", "C", "C", "C", "C", "C", "C", "C", "C", "C", "C", "C", "C", "O", "O", "O", "O", "O", "Ca", "Ca", "Ca", "Ca", "Ca", "Ca", "Ca", "Ca"], "cartesian_positions_angstrom": [[-4.958, 2.607, -15.263], [-1.19, 3.87, -15.201], [1.229, 2.607, -12.272], [-2.19, 1.29, -11.914], [0.139, 4.212, -11.204], [-2.617, 3.193, -11.034], [-0.213, 1.914, -10.868], [-2.482, 5.248, -10.507], [-2.457, 7.386, -10.5], [-2.527, 3.885, -9.915], [-0.038, 1.125, -9.838], [0.023, 4.346, -9.814], [-2.491, 6.32, -9.655], [-0.012, 5.888, -9.557], [-1.258, 3.832, -8.994], [-3.788, 3.79, -8.961], [-1.278, 1.209, -8.877], [1.257, 3.843, -8.871], [-1.23, 6.273, -8.815], [-1.247, 2.528, -8.084], [1.224, 2.53, -8.048], [-3.746, 2.53, -8.016], [-1.297, 5.011, -7.964], [1.288, 5.027, -7.933], [-0.007, 2.521, -7.146], [-2.504, 2.535, -7.142], [-2.54, 5.029, -7.111], [-5.012, 2.52, -7.093], [-0.004, 5.024, -7.086], [-2.515, 1.265, -6.232], [-2.523, 3.776, -6.229], [0.003, 1.262, -6.231], [-0.003, 3.769, -6.226], [-2.512, 6.29, -6.217], [-1.258, 1.262, -5.342], [-1.261, 3.775, -5.339], [1.26, 3.773, -5.336], [-1.255, 6.294, -5.337], [-3.778, 3.78, -5.339], [1.257, 5.035, -4.45], [-1.26, 2.518, -4.448], [-1.256, 5.035, -4.447], [-3.774, 5.034, -4.446], [-3.78, 2.519, -4.449], [0.0, 5.036, -3.561], [-2.518, 2.518, -3.561], [-2.518, 5.036, -3.561], [0.0, 0.0, -3.561], [0.0, 2.518, -3.561], [0.0, 6.294, -2.67], [-2.518, 3.777, -2.67], [-2.518, 6.294, -2.67], [0.0, 1.259, -2.67], [0.0, 3.777, -2.67], [1.259, 3.777, -1.78], [-1.259, 1.259, -1.78], [-1.259, 3.777, -1.78], [-1.259, 6.294, -1.78], [-3.777, 3.777, -1.78], [1.259, 5.036, -0.89], [-1.259, 2.518, -0.89], [-1.259, 5.036, -0.89], [-3.777, 2.518, -0.89], [1.259, 2.518, -0.89], [-2.518, 5.036, 0.0], [0.0, 0.0, 0.0], [0.0, 2.518, 0.0], [0.0, 5.036, 0.0], [-2.518, 2.518, 0.0], [-2.518, 6.294, 0.89], [0.0, 1.259, 0.89], [0.0, 3.777, 0.89], [-2.518, 1.259, 0.89], [-2.518, 3.777, 0.89], [-1.259, 3.777, 1.78], [-1.259, 6.294, 1.78], [-3.777, 3.777, 1.78], [1.259, 3.777, 1.78], [-1.259, 1.259, 1.78], [-1.259, 5.036, 2.67], [-3.777, 2.518, 2.67], [1.259, 2.518, 2.67], [1.259, 5.036, 2.67], [-1.259, 2.518, 2.67], [0.0, 2.518, 3.561], [0.0, 5.036, 3.561], [-2.518, 2.518, 3.561], [-2.518, 5.036, 3.561], [0.0, 0.0, 3.561], [-2.52, 3.778, 4.449], [-2.514, 1.26, 4.449], [-2.517, 6.292, 4.447], [-0.002, 3.775, 4.448], [-0.001, 1.261, 4.453], [-1.255, 6.292, 5.33], [1.256, 3.77, 5.336], [-1.257, 1.263, 5.344], [-1.265, 3.775, 5.337], [-3.775, 3.783, 5.34], [1.256, 5.023, 6.198], [-3.754, 2.522, 6.203], [-1.284, 5.028, 6.22], [-1.247, 2.536, 6.251], [1.248, 2.521, 6.258], [-5.004, 2.51, 7.044], [-0.04, 5.013, 7.074], [-2.489, 2.531, 7.127], [-2.553, 5.05, 7.158], [0.008, 2.528, 7.194], [0.026, 6.274, 7.926], [-2.521, 6.361, 7.982], [-0.021, 1.207, 7.988], [-2.53, 3.792, 8.071], [-0.002, 3.835, 8.102], [-1.272, 0.849, 8.665], [-1.235, 6.323, 8.763], [1.28, 4.344, 8.925], [-3.816, 3.642, 8.947], [-1.269, 3.885, 9.022], [-1.226, 5.247, 9.611], [-3.714, 2.351, 9.61], [-3.99, 4.43, 9.976], [-1.357, 3.197, 10.144], [1.395, 4.212, 10.316], [-0.928, 1.291, 11.025], [-2.546, 5.126, 11.382], [0.091, 3.875, 14.348], [-3.681, 2.622, 14.41], [-2.42, 5.14, 17.131], [-1.166, 1.363, 17.129], [-3.682, 2.626, 19.898], [0.098, 3.882, 19.909]]}, "structure_relaxed_in_r2scan": {"lattice_angstrom": [[2.518, 5.035, 0.0], [-5.035, 2.518, 0.0], [0.004, -2.523, 37.754]], "species": ["Ca", "Ca", "Ca", "Ca", "O", "O", "O", "O", "O", "C", "C", "C", "C", "C", "C", "C", "C", "C", "C", "C", "C", "C", "C", "C", "C", "C", "C", "C", "C", "C", "C", "C", "C", "C", "C", "C", "C", "C", "C", "C", "C", "C", "C", "C", "C", "C", "C", "C", "C", "C", "C", "C", "C", "C", "C", "C", "C", "C", "C", "C", "C", "C", "C", "C", "C", "C", "C", "C", "C", "C", "C", "C", "C", "C", "C", "C", "C", "C", "C", "C", "C", "C", "C", "C", "C", "C", "C", "C", "C", "C", "C", "C", "C", "C", "C", "C", "C", "C", "C", "C", "C", "C", "C", "C", "C", "C", "C", "C", "C", "C", "C", "C", "C", "C", "C", "C", "C", "C", "C", "O", "O", "O", "O", "O", "Ca", "Ca", "Ca", "Ca", "Ca", "Ca", "Ca", "Ca"], "cartesian_positions_angstrom": [[-4.966, 2.585, -15.34], [-1.193, 3.885, -15.306], [1.224, 2.593, -12.247], [-2.208, 1.288, -11.881], [0.137, 4.213, -11.205], [-2.612, 3.189, -11.044], [-0.226, 1.901, -10.893], [-2.49, 5.243, -10.509], [-2.451, 7.389, -10.508], [-2.528, 3.892, -9.913], [-0.031, 1.116, -9.848], [0.024, 4.332, -9.818], [-2.499, 6.322, -9.658], [-0.01, 5.884, -9.565], [-1.254, 3.828, -9.001], [-3.786, 3.794, -8.972], [-1.266, 1.202, -8.882], [1.251, 3.839, -8.881], [-1.241, 6.271, -8.822], [-1.249, 2.528, -8.088], [1.221, 2.529, -8.046], [-3.747, 2.533, -8.021], [-1.291, 5.013, -7.964], [1.287, 5.027, -7.937], [-0.013, 2.519, -7.148], [-2.504, 2.536, -7.149], [-2.54, 5.031, -7.117], [-5.014, 2.52, -7.101], [-0.003, 5.024, -7.092], [-2.515, 1.265, -6.235], [-2.523, 3.775, -6.234], [0.002, 1.263, -6.234], [-0.004, 3.771, -6.227], [-2.514, 6.291, -6.223], [-1.258, 1.262, -5.343], [-1.262, 3.774, -5.341], [1.259, 3.775, -5.337], [-1.256, 6.295, -5.339], [-3.778, 3.778, -5.339], [1.258, 5.037, -4.451], [-1.261, 2.517, -4.452], [-1.256, 5.034, -4.451], [-3.774, 5.037, -4.449], [-3.779, 2.517, -4.45], [0.0, 5.036, -3.561], [-2.518, 2.518, -3.561], [-2.518, 5.036, -3.561], [0.0, 0.0, -3.561], [0.0, 2.518, -3.561], [0.0, 6.294, -2.67], [-2.518, 3.777, -2.67], [-2.518, 6.294, -2.67], [0.0, 1.259, -2.67], [0.0, 3.777, -2.67], [1.259, 3.777, -1.78], [-1.259, 1.259, -1.78], [-1.259, 3.777, -1.78], [-1.259, 6.294, -1.78], [-3.777, 3.777, -1.78], [1.259, 5.036, -0.89], [-1.259, 2.518, -0.89], [-1.259, 5.036, -0.89], [-3.777, 2.518, -0.89], [1.259, 2.518, -0.89], [-2.518, 5.036, 0.0], [0.0, 0.0, 0.0], [0.0, 2.518, 0.0], [0.0, 5.036, 0.0], [-2.518, 2.518, 0.0], [-2.518, 6.294, 0.89], [0.0, 1.259, 0.89], [0.0, 3.777, 0.89], [-2.518, 1.259, 0.89], [-2.518, 3.777, 0.89], [-1.259, 3.777, 1.78], [-1.259, 6.294, 1.78], [-3.777, 3.777, 1.78], [1.259, 3.777, 1.78], [-1.259, 1.259, 1.78], [-1.259, 5.036, 2.67], [-3.777, 2.518, 2.67], [1.259, 2.518, 2.67], [1.259, 5.036, 2.67], [-1.259, 2.518, 2.67], [0.0, 2.518, 3.561], [0.0, 5.036, 3.561], [-2.518, 2.518, 3.561], [-2.518, 5.036, 3.561], [0.0, 0.0, 3.561], [-2.518, 3.778, 4.452], [-2.516, 1.259, 4.45], [-2.518, 6.291, 4.448], [-0.003, 3.775, 4.451], [0.0, 1.264, 4.453], [-1.256, 6.291, 5.333], [1.255, 3.771, 5.336], [-1.257, 1.263, 5.345], [-1.263, 3.774, 5.344], [-3.775, 3.782, 5.344], [1.255, 5.022, 6.203], [-3.754, 2.522, 6.21], [-1.282, 5.029, 6.227], [-1.244, 2.534, 6.26], [1.249, 2.521, 6.262], [-5.007, 2.51, 7.047], [-0.034, 5.013, 7.076], [-2.487, 2.532, 7.133], [-2.553, 5.046, 7.161], [0.011, 2.526, 7.201], [0.018, 6.27, 7.935], [-2.526, 6.358, 7.992], [-0.006, 1.2, 7.995], [-2.526, 3.792, 8.085], [0.007, 3.828, 8.113], [-1.268, 0.847, 8.677], [-1.241, 6.319, 8.77], [1.284, 4.331, 8.93], [-3.807, 3.634, 8.961], [-1.268, 3.892, 9.025], [-1.229, 5.242, 9.623], [-3.711, 2.352, 9.618], [-4.0, 4.42, 10.007], [-1.351, 3.189, 10.156], [1.399, 4.212, 10.317], [-0.948, 1.288, 10.994], [-2.551, 5.111, 11.363], [0.105, 3.895, 14.418], [-3.707, 2.624, 14.46], [-2.433, 5.125, 17.052], [-1.168, 1.386, 17.109], [-3.706, 2.583, 19.817], [0.1, 3.886, 19.828]]}}], "run_times": ["structure search with the learned potential PET-MAD (132 atoms): 1,116 s on 16 vCPUs (AMD EPYC).", "r²SCAN relaxation in our DFT code (132 atoms): 122 s on 16 vCPUs (AMD EPYC).", "r²SCAN single point in our DFT code (132 atoms): 431 s on 16 vCPUs (AMD EPYC)."]}